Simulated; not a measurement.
{"material": "amorphous Sn₅₆In₃₉Si₅ oxide", "nominal_atomic_percent": {"In": 13.9, "O": 64.35, "Si": 1.78, "Sn": 19.96}, "how_its_cells_were_made": "The learned potential PET-MAD-S 1.6 cooled 6 melts of about 100 atoms (starting temperature 3300 to 3900 K) at 73 to 86 K/ps, with its pressure corrected to DFT's, to 45% of their starting temperature, and then to 300 K in a few ps. VASP, in r²SCAN+rVV10 without spin, then relaxed each glass's atoms and volume at 0 K. Springs kept the hot anions from pairing. So fast a quench leaves more disorder than a real glass has, and the composition may really crystallise or unmix.", "cells": 6, "density": {"method": "The volume that VASP's r²SCAN+rVV10 gave after the learned potential's quench.", "known_error": "It was 4% from the measured density (root mean square) in 45 oxide glasses and dense films.", "g_per_cm3": 6.47}, "thermal_conductivity": {"method": "Calculated by the harmonic theory of Allen and Feldman, in r²SCAN+rVV10 without spin, by our plane-wave PAW DFT code. That relaxed each cell's atoms again at its volume, to 0.003 eV/Å, and found its force constants by perturbation theory, at 500 eV and Γ. They were interpolated to 4×4×4 wavevectors, with the long-ranged forces of the Born charges. A mode's diffusivity sums its couplings to the others by the heat flux, and we gave that sum's delta function a Gaussian's standard deviation of 1.1 meV, which is four spacings of the lower half of the modes. The modes have Bose–Einstein statistics, and the structure is frozen at every temperature. Anharmonicity, the long free paths of sound waves, any electrons' heat and a film's interfaces are left out.", "known_error": "It usually reads low, and it failed its check on films. For about 55 bulk oxide glasses at room temperature, it gave a median 0.8 of the measured value, and 0.65 to 1.1 for eight in ten. About a quarter of those were measured as diffusivities, which we multiplied by our own heat capacities. For 19 oxide and nitride films the median was 0.8 too, but that range was 0.5 to 1.6, and it predicted the changes between one laboratory's films no better than assuming none. In–Zn and In–Ga–Zn oxides read 0.45 to 0.75, and no oxide of Hf or Zr could be checked. Other temperatures are nearly unchecked, and the cold values can be much lower still, as Si₃N₄'s was at 100 K.", "numerical_tests": "In tests on three to fourteen oxide cells each, other k-points, a higher cutoff or HSE06 moved the value at 300 K by under 2%. Twice the atoms moved Al₂O₃'s by 2%, and SiO₂'s by −1 ± 8%. VASP's force constants, with our own sum, agreed within 3% in two cells.", "cautions": ["Some of these results are doubtful; see the notes after them."], "at_300_k_w_per_m_k": 0.762, "its_standard_error_over_the_cells": 0.01, "by_cell_at_300_k_w_per_m_k": {"1": 0.802, "2": 0.738, "3": 0.767, "4": 0.76, "5": 0.788, "6": 0.717}, "thermal_diffusivity_at_300_k_mm2_per_s": 0.315, "by_temperature_w_per_m_k": {"100 K": 0.423, "150 K": 0.558, "200 K": 0.651, "250 K": 0.716, "300 K": 0.762, "400 K": 0.818, "500 K": 0.849, "600 K": 0.867}, "notes_on_the_results": {"cautions": ["In cell 2, the Bragg reflections are near or over our limit for a glass, so there may be some crystalline order.", "In cell 6, some interpolated modes away from Γ are imaginary, and are left out."]}}, "minimum_thermal_conductivity": {"method": "Cahill and Pohl's formula, for comparison, with the speeds of sound from Voigt's averages of VASP's r²SCAN+rVV10 elastic constants. For those a learned potential proposed how the ions follow a strain.", "known_error": "For about 75 oxides and nitrides, the value at 300 K was a median 1.0 times the measured one, and 0.7 to 1.6 for eight in ten. Such cells' Young's moduli average about a fifth under the measured ones, so the speeds are probably a tenth low.", "longitudinal_and_transverse_speeds_km_per_s": [5.24, 2.66], "at_300_k_w_per_m_k": 0.95, "at_high_temperature_w_per_m_k": 1.1}, "thermodynamics": {"method": "Our harmonic sums over the same r²SCAN+rVV10 modes of our DFT code, at constant volume.", "known_error": "They weren't checked against measurements. They leave out anharmonicity, expansion, the glass transition and the configurational entropy.", "heat_capacity_j_per_g_k": {"100 K": 0.16, "150 K": 0.237, "200 K": 0.296, "250 K": 0.341, "300 K": 0.374, "400 K": 0.417, "500 K": 0.441, "600 K": 0.456}, "vibrational_entropy_at_300_k_j_per_k_and_mole_of_atoms": 20.3, "zero_point_energy_mev_per_atom": 67.9}, "vibrations": {"method": "Our sums over the same harmonic r²SCAN+rVV10 modes and Allen–Feldman diffusivities of our DFT code, with the cells pooled. A participation ratio is 1 where all atoms share a mode's energy equally.", "known_error": "They weren't checked against measurements. In four cells of various glasses, VASP's wavenumbers agreed within about 5 cm⁻¹ (root mean square). So small a cell describes the lowest band poorly, and overstates a localised mode's participation ratio.", "columns": ["per cent of the modes", "their mean diffusivity in mm²/s", "per cent of the conductivity at 300 K", "their mean participation ratio at Γ", "per cent of the infrared intensity at Γ, by the Born charges of every cell"], "by_wavenumber_per_cm": {"0 to 100": [9.6, 0.563, 22.5, 0.25, 1.2], "100 to 200": [20.1, 0.406, 32.9, 0.33, 5.8], "200 to 300": [17.0, 0.274, 17.5, 0.37, 15.2], "300 to 400": [11.7, 0.202, 7.9, 0.27, 15.8], "400 to 500": [12.1, 0.222, 7.8, 0.26, 21.4], "500 to 600": [11.9, 0.238, 6.9, 0.25, 19.4], "600 to 700": [9.7, 0.201, 3.9, 0.18, 10.4], "700 to 800": [5.2, 0.074, 0.6, 0.07, 4.2], "800 to 900": [1.5, 0.038, 0.1, 0.04, 2.7], "900 to 1000": [0.9, 0.026, 0.0, 0.03, 2.7], "1000 to 1100": [0.3, 0.026, 0.0, 0.03, 1.1]}}, "dielectric_response": {"method": "Perturbation theory in r²SCAN+rVV10 by our DFT code, on a shifted 2×2×2 mesh, with the ions' part from the harmonic modes at Γ. One soft mode can dominate that part in a cell, so these are medians over every cell.", "known_error": "These weren't themselves checked against measurements. In 356 oxide cells both constants were a median 2% above those of a method in VASP, whose static constant erred by about 25% against measured oxides. That one was 1.6 to 1.8 times too high for five of nine films with much La or Zr, and only 0.4 to 0.6 of the four highest measured constants, those of Nb₂O₅, SrTa₂O₆, LaLuO₃ and a bismuth borate.", "electronic_dielectric_constant": 4.25, "static_dielectric_constant": 14.9, "mean_born_charges_e": {"In": 3.36, "O": -2.08, "Si": 3.37, "Sn": 4.06}}, "run_times": ["r²SCAN+rVV10 relaxation, perturbation theory with a field and Allen–Feldman sums in our DFT code, 6 runs (98 to 101 atoms): 647 to 762 s each on 16 vCPUs (AMD EPYC)."]}